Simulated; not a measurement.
{"formula": "RbRh(SO4)2", "space_group": "C2/m", "property": "Bader charges", "method": {"name": "r²SCAN, with Bader's analysis of the density", "program": "our DFT code", "known_error": "In our tests on over 100 crystals, our DFT code's and VASP's mean charges of an element differed by 0.01 e in the median, and by about 0.3 e at most, in perchlorates, where our DFT code's match a calculation with all the electrons."}, "notes": ["Sites are numbered by element in the order of the structure's list, and are given only where an element's atoms differ by 0.05 e or more.", "A Bader charge is not an oxidation state: in a salt it's usually smaller, and in an alloy it also counts how the atoms share the space.", "Our own script averages the atoms' charges, and gives any maximum of the density on a bond between two like atoms of a non-metal or metalloid to those atoms.", "The remaining notes are on the crystal's structure and ground state.", "In our tests on compounds of Rh, Ir, Pd, Pt or Au with oxygen or a halogen, the gap in r²SCAN was typically 30 to 50% narrower than HSE06's, which may itself be too wide."], "structure": {"cell": {"a": 8.006, "b": 5.196, "c": 8.221, "beta": 97.31}, "sites": [["Rb", "2a", 0, 0, 0], ["Rh", "2c", 0, 0, 0.5], ["S", "4i", 0.381, 0, 0.6872], ["O", "4i", 0.2543, 0, 0.5397], ["O", "4i", 0.3165, 0, 0.8438], ["O", "8j", 0.0086, 0.2668, 0.3198]], "relaxed_in": "r²SCAN", "starting_structure": "a calculated one, made by putting other elements into a structure from the Materials Project or the Crystallography Open Database and relaxing it with the learned potential PET-OMat"}, "values": {"mean_charges_e": {"Rb": 0.92, "Rh": 1.58, "S": 4.06, "O": -1.33}, "charges_of_unlike_sites_e": {"O1": -1.31, "O2": -1.4, "O3": -1.3}, "mean_basin_volumes_Å3": {"Rb": 26.3, "Rh": 11.7, "S": 3.6, "O": 14.8}}, "ground_state": {"method": "r²SCAN", "program": "our DFT code", "energy_above_hull_meV_per_atom": 0, "magnetic_order": "none"}, "notes_on_the_results": {"notes": ["The basins leave out 4% of the cell, where the density is under 0.001 electrons per bohr³."]}, "run_times": {"this_property": ["Our DFT code, r²SCAN single point with Bader charges (12 atoms, 256 k-points): 17 s on 4 vCPUs (AMD EPYC)."]}}